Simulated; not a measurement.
{"formula": "C4H8AgNO4S2", "space_group": "P2_1/c", "property": "band gap", "method": {"name": "HSE06, without phonons or spin–orbit coupling, but for the values that name the coupling", "program": "dft", "known_error": "In our tests on 80 compounds of Cu or Ag, HSE06 missed the measured gap by 0.35 eV on average, and was usually too narrow."}, "notes": ["Coordinates of k are in the reciprocal axes of the conventional cell."], "structure": {"cell": {"a": 9.29, "b": 6.563, "c": 14.472, "beta": 114.2}, "sites": [["Ag", "4e", 0.2029, 0.218, 0.3322], ["C", "4e", 0.1517, 0.7314, 0.4134], ["C", "4e", 0.2362, 0.7217, 0.2507], ["C", "4e", 0.3238, 0.6731, 0.4526], ["C", "4e", 0.3407, 0.6293, 0.7251], ["O", "4e", 0.0737, 0.243, 0.466], ["O", "4e", 0.1993, 0.1736, 0.6266], ["O", "4e", 0.3225, 0.1637, 0.5273], ["O", "4e", 0.4315, 0.5014, 0.8064], ["N", "4e", 0.197, 0.1938, 0.5406], ["H", "4e", 0.0762, 0.5985, 0.403], ["H", "4e", 0.1271, 0.6617, 0.9626], ["H", "4e", 0.1679, 0.6302, 0.1841], ["H", "4e", 0.2643, 0.5305, 0.6637], ["H", "4e", 0.3555, 0.5642, 0.5149], ["H", "4e", 0.4014, 0.6945, 0.9765], ["H", "4e", 0.4158, 0.7193, 0.6987], ["H", "4e", 0.4811, 0.0785, 0.6431], ["S", "4e", 0.0983, 0.6448, 0.7915], ["S", "4e", 0.3526, 0.544, 0.3504]], "relaxed_in": "r²SCAN+rVV10", "starting_structure": "a measured one from the Crystallography Open Database"}, "values": {"band_gap_eV": 3.82, "gap_type": "indirect", "valence_top_at": "Γ", "conduction_bottom_at": "zone-boundary point k = (0.5, 0, 0)", "least_direct_gap_eV": 3.85, "least_direct_gap_at": "zone-boundary point k = (0.5, 0, 0)", "band_gap_with_spin_orbit_eV": 3.81}, "ground_state": {"method": "r²SCAN+rVV10", "program": "dft", "energy_above_hull_meV_per_atom": 403, "band_gap_eV": 2.66, "magnetic_order": "none"}, "notes_on_the_results": {"notes": ["The gap with spin–orbit coupling is HSE06's, less the 0.01 eV that the coupling takes from the gap in r²SCAN on this structure.", "The remaining notes are on the crystal's structure and ground state.", "Its volume ends 6% smaller than in the measured structure from which it began. The calculation leaves out thermal and zero-point expansion."]}, "run_times": {"this_property": ["HSE06 single point with band energies (80 atoms, 12 k-points, bands at 6 k-points): 1.7 min on 32 vCPUs (Intel Xeon).", "r²SCAN single point, 2 runs (80 atoms): 15 s (12 k-points) and 31 s (50 k-points) on 16 vCPUs (Intel Xeon).", "r²SCAN single point with band energies, 2 runs (80 atoms, 12 k-points): 17 s (bands at 20 k-points) and 61 s (bands at 48 k-points) on 16 vCPUs (Intel Xeon).", "r²SCAN+SOC single point with band energies (80 atoms, 12 k-points, with a search for the band edges over many further k-points): 64 s on 16 vCPUs (Intel Xeon).", "Together these used 1.8 vCPU-hours.", "Of these, the runs added for a study of the band edges with spin–orbit coupling (methods run: r²SCAN, r²SCAN+SOC) used 50 vCPU-minutes.", "A calculation may also rest on runs that weren't added for it."]}}